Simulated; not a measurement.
{"formula": "GdCo3", "space_group": "R-3m", "property": "magnetic moments under pressure", "method": {"name": "r²SCAN, from cells of slightly less and more volume with the shape and atoms relaxed, at 0 K", "program": "dft", "known_error": "In our tests of r²SCAN on three strongly magnetic metals, the net moment's fall with pressure was within 12% of the measured one in two of them, but three times too small in YFe₂, and in 29 crystals whose d ln m/d ln V was 1 or more, another meta-GGA found no magnetic order in half, and typically differed by a factor of two in the rest."}, "notes": ["The remaining notes are on the crystal's structure and ground state.", "r²SCAN can give a metal moments that are too large, or that the real one lacks, and can choose the wrong order."], "caution": "Some of these results are doubtful; see the notes after them.", "structure": {"cell": {"a": 5.06, "c": 24.136}, "sites": [["Gd", "3a", 0, 0, 0], ["Gd", "6c", 0, 0, 0.1419], ["Co", "3b", 0, 0, 0.5], ["Co", "6c", 0, 0, 0.3271], ["Co", "18h", 0.1745, 0.8255, 0.2534]], "relaxed_in": "r²SCAN", "starting_structure": "a calculated one from the Open Quantum Materials Database"}, "values": {"log_moment_slope_with_log_volume": 0.43, "hydrostatic_bulk_modulus_GPa": 117}, "ground_state": {"method": "r²SCAN", "program": "dft", "energy_above_hull_meV_per_atom": 0, "magnetic_order": "ferrimagnetic"}, "notes_on_the_results": {"notes": ["With 2% less and more volume (steps of 0.02 in ln V), and the shape and atoms relaxed, in the same magnetic order, the pressure changes by +2.43 and −2.25 GPa, which is a bulk modulus of 117 GPa. Each 1% of volume changes a by 0.37% and c by 0.27%.", "The integral of the spin density's size, which is 3.40 μB per atom, changes by −0.88% when squeezed and by +0.85% when stretched, so d ln m/d ln V is 0.43. The net moment changes by +0.057 and −0.054 μB per formula unit.", "Its elastic constants didn't settle whether the structure is mechanically stable, and these results are for it with its symmetry kept.", "The remaining notes are on the crystal's structure and ground state.", "Learned potentials relaxed some other structures of this formula and put them higher, and DFT didn't calculate them, so one may still be lower."]}, "run_times": {"this_property": ["r²SCAN relaxation in a fixed cell, 7 runs (12 atoms, 500 k-points, spin-polarised): from 22 s (1 step) to 49 s (4 steps) on 16 vCPUs (AMD EPYC), summing to 3.8 min."]}}